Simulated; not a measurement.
{"material": "amorphous SiO₂/largely crystalline HfO₂ with an oxide layer of 50% Nd and 50% U, at 3.6×10¹⁴ cations/cm²", "family": "thinner and thicker dipole layers between amorphous silica and largely crystalline hafnia", "design": {"dopant": "U", "codopant": "Nd", "share": 50, "cations": 4}, "added_cations_1e14_per_cm2": {"Nd": 1.81, "U": 1.81}, "method": "Learned potentials made this structure. NEP89 quenched the two films, and PET-MAD relaxed them, and then, with every mass set to 25 u, melted the middle of the stack at 5000 K, held it at 3200 K for 4.5 ps, cooled it to 1400 K in 9 ps and then to 100 K, and relaxed it. r²SCAN in our DFT code at 500 eV (PAW, Γ point, dipole correction) then relaxed it for up to 12 steps, towards 0.12 eV/Å. Atoms tagged 0 stayed where the potentials put them, and those tagged 2 moved as one body. The undoped stacks' and crystalline oxides' values were calculated beforehand in our DFT code, with the same PAW files. A threshold shift is the vacuum step of a blank, which is the same stack with a layer of HfO₂, less this stack's. The learned potential is poor for open 4f shells, so it melted La in place of Nd, and only the DFT relaxation tells the two apart. There Nd is trivalent, with its 4f electrons held in the core, so their levels are left out of the gap. The blank's layer has as many cations as this one. What HSE06 adds to the blank is taken from a blank with eight. No cell was tested for whether bonds still join the silica to the hafnia.", "check_against_measurements": "At this dose the method failed its check. With La, Al and Y, mean shifts from the blank were 0.165 V off, where predicting no shift gives 0.166, though the three came out in the measured order. From the stack with no layer, which wasn't the check's zero, they were 0.05 V off. The measured values were interpolated or scaled from other doses, and the other elements and quantities are unchecked at this one. No measured shift was compared for Nd. No measured shift was compared for U.", "limits": "There is no silicon channel, gate metal or fixed charge, and the layer was put at the interface by hand. The potentials have no explicit long-range electrostatics. PET-MAD's energies favour large dipoles more than r²SCAN's do, so it probably exaggerates differences between layers. The slab's free faces can set its gap. The melt's height is fixed by an assumed volume for each oxide, which the added thickness mostly repeats.", "note": "This is one small glass. Its step scatters from glass to glass by 0.6 to 1.2 V, depending on the layer, so only the mean of many is a prediction. A state's shares are as our DFT code divides it among the atoms, and another division would give other shares.", "caution": "Some of these results are doubtful; see the notes after them.", "zero_of_the_shifts": "The blank only adds HfO₂ to HfO₂, which should shift nothing, yet its vacuum step lies 0.21 ± 0.05 V from that of the stack with no layer, for an unknown cause. So the zero of these shifts is unsure by about that much, and those from the blank were mostly more negative than the measured ones.", "threshold_shift_of_all_cells_V": {"mean": -0.228, "standard_error": 0.063, "cells": 125, "mean_from_the_stack_with_no_layer": -0.016}, "r2SCAN": {"vacuum_step_hafnia_less_silica_eV": -1.318, "slab_gap_eV": 1.696, "highest_filled_state_shares": {"Si": 0.0, "O": 0.95, "Hf": 0.05, "U": 0.0, "Nd": 0.0}, "lowest_empty_state_shares": {"Si": 0.0, "O": 0.12, "Hf": 0.0, "U": 0.88, "Nd": 0.0}, "threshold_shift_V": -0.213, "largest_force_left_eV_per_angstrom": 0.223, "dopants": {"Nd": {"effective_coordination_number": 4.91, "oxygen_bond_angstrom": 2.339, "share_of_its_oxygens_on_Si": 0.6, "share_of_its_oxygens_on_Hf": 0.5}, "U": {"effective_coordination_number": 5.33, "oxygen_bond_angstrom": 2.067, "share_of_its_oxygens_on_Si": 0.36, "share_of_its_oxygens_on_Hf": 0.55}}, "Si_O_Si_bridges": 42, "oxygens_on_one_Si": 12, "O_O_bonds": 0}, "structure_from_the_learned_potentials": {"cell_angstrom": [10.5, 10.5, 28.0], "elements": "Si O O Si O O O O O O O O O O Si O O O O Si O Si O Si O O O Si O O Si O Si Si O O O O O Si O O Si Si Si Si Si O O O O O O Si Si O O O Si Si Si Si O O O O O O Si Si O O O O Hf O O Hf Hf O O Hf O O O O O Hf Hf O O Hf Hf O O Hf O O O O O Hf O O O Hf Hf Hf O O Hf O O O Hf O O O O O O O O Hf O Hf Hf Hf Hf O O O O O O O O Hf Hf Hf Hf O O O O U O O O U Nd O O O Nd O O", "tags": "1001111100110100100000001010110110011001000101000001100100111100111110012212212222211111122211212111212122211212122211221122112121112212122211111111111111111", "positions_angstrom": [[5.272, 5.082, 9.769], [6.033, 1.217, 6.201], [3.886, 8.082, 8.517], [4.263, 6.835, 12.014], [1.095, 3.09, 14.503], [0.362, 7.425, 12.016], [10.096, 0.518, 9.777], [6.59, 4.228, 10.109], [4.447, 2.524, 7.928], [1.002, 2.716, 5.164], [2.604, 3.182, 12.381], [6.95, 1.608, 10.124], [8.086, 0.843, 7.887], [1.386, 7.836, 9.59], [3.244, 1.565, 8.457], [6.092, 9.52, 7.733], [0.286, 4.354, 12.402], [9.304, 9.105, 7.936], [6.905, 5.936, 5.93], [1.547, 9.244, 5.768], [5.449, 5.414, 8.18], [9.769, 4.477, 8.397], [0.288, 3.91, 7.296], [2.596, 6.413, 5.891], [6.66, 0.196, 12.343], [10.462, 9.365, 5.489], [9.399, 10.284, 12.25], [6.982, 0.121, 6.903], [5.113, 7.844, 12.952], [9.959, 0.875, 15.094], [2.14, 1.703, 5.779], [8.658, 3.306, 11.309], [5.097, 9.773, 16.97], [4.805, 9.402, 8.704], [7.857, 9.764, 5.835], [8.701, 3.258, 8.775], [2.98, 7.727, 11.588], [8.753, 5.523, 7.706], [1.642, 5.239, 5.293], [3.589, 2.904, 11.066], [5.622, 3.816, 6.028], [9.032, 7.354, 5.872], [8.516, 5.862, 6.142], [0.106, 0.342, 11.332], [4.952, 2.414, 6.377], [1.06, 3.008, 12.873], [9.152, 8.893, 6.3], [4.192, 6.049, 5.871], [2.104, 0.169, 5.227], [2.278, 7.878, 5.186], [9.487, 4.816, 5.282], [2.814, 1.954, 9.965], [1.347, 9.797, 11.359], [5.515, 5.344, 6.544], [2.284, 7.912, 8.268], [7.878, 9.726, 10.056], [2.138, 6.531, 7.446], [2.01, 1.713, 7.415], [8.879, 10.324, 8.927], [1.509, 8.18, 11.173], [9.602, 4.621, 11.347], [7.675, 3.04, 10.022], [3.814, 0.082, 8.295], [1.738, 9.137, 7.371], [10.246, 4.988, 9.877], [0.522, 1.721, 12.076], [8.335, 9.638, 16.017], [4.802, 2.164, 11.76], [6.674, 0.1, 10.741], [0.465, 4.179, 5.706], [3.65, 2.209, 5.429], [6.011, 8.349, 17.164], [7.432, 10.065, 22.77], [2.184, 3.054, 22.787], [7.505, 8.254, 18.685], [2.184, 10.059, 22.775], [4.628, 6.551, 22.836], [9.952, 10.25, 17.017], [6.056, 3.054, 21.295], [9.872, 3.058, 22.833], [7.432, 3.061, 22.763], [0.811, 10.059, 21.303], [9.873, 6.561, 22.827], [5.897, 0.73, 17.156], [8.607, 3.466, 15.058], [6.31, 9.92, 19.238], [1.28, 3.213, 19.137], [8.121, 5.082, 16.013], [0.027, 6.472, 17.081], [2.184, 6.561, 22.785], [4.628, 3.049, 22.831], [0.814, 3.06, 21.312], [2.315, 4.973, 18.679], [8.596, 6.925, 17.544], [10.197, 4.809, 21.018], [5.234, 2.844, 17.233], [2.22, 8.307, 20.823], [1.189, 10.081, 19.196], [4.639, 6.558, 15.683], [6.337, 2.712, 18.991], [7.468, 8.308, 20.818], [5.893, 7.84, 14.697], [10.195, 8.31, 21.012], [0.751, 8.452, 17.134], [2.223, 4.811, 20.83], [8.726, 8.309, 22.4], [3.476, 1.302, 22.408], [7.42, 1.051, 18.688], [4.595, 2.927, 15.298], [7.47, 4.817, 20.814], [2.023, 1.413, 18.684], [4.627, 10.051, 22.834], [10.016, 8.683, 14.272], [9.873, 10.059, 22.826], [8.723, 1.309, 22.397], [7.467, 1.31, 20.812], [3.832, 5.59, 12.924], [6.281, 6.688, 19.194], [10.196, 1.312, 21.013], [4.94, 1.302, 21.012], [3.483, 6.791, 18.638], [9.956, 6.161, 15.157], [4.946, 4.805, 21.02], [3.476, 8.301, 22.409], [3.679, 1.942, 17.981], [5.153, 6.214, 17.618], [8.724, 4.809, 22.4], [10.145, 2.748, 16.071], [6.058, 10.055, 21.301], [0.956, 6.569, 19.07], [8.85, 9.827, 18.67], [0.92, 1.28, 17.055], [2.22, 1.314, 20.824], [4.944, 8.303, 21.018], [7.065, 1.245, 14.668], [7.433, 6.56, 22.779], [9.752, 4.479, 17.166], [0.814, 6.56, 21.308], [6.062, 6.555, 21.306], [3.479, 4.802, 22.414], [2.208, 8.403, 18.623], [8.892, 1.627, 17.432], [7.37, 6.409, 14.709], [4.934, 9.628, 15.326], [3.954, 4.227, 10.197], [8.391, 10.494, 14.073], [1.737, 5.35, 16.796], [4.076, 4.471, 17.835], [3.675, 9.544, 17.771], [9.266, 7.219, 13.406], [3.194, 4.706, 14.815], [7.561, 8.612, 13.609], [8.71, 5.825, 12.036], [5.325, 9.813, 10.204], [4.978, 1.152, 13.729], [6.413, 4.671, 16.944], [5.145, 6.421, 10.686]]}, "structure_after_r2SCAN": {"cell_angstrom": [10.5, 10.5, 28.0], "elements": "Si O O Si O O O O O O O O O O Si O O O O Si O Si O Si O O O Si O O Si O Si Si O O O O O Si O O Si Si Si Si Si O O O O O O Si Si O O O Si Si Si Si O O O O O O Si Si O O O O Hf O O Hf Hf O O Hf O O O O O Hf Hf O O Hf Hf O O Hf O O O O O Hf O O O Hf Hf Hf O O Hf O O O Hf O O O O O O O O Hf O Hf Hf Hf Hf O O O O O O O O Hf Hf Hf Hf O O O O U O O O U Nd O O O Nd O O", "tags": "1001111100110100100000001010110110011001000101000001100100111100111110012212212222211111122211212111212122211212122211221122112121112212122211111111111111111", "positions_angstrom": [[5.365, 5.07, 9.751], [6.033, 1.217, 6.201], [3.886, 8.082, 8.517], [4.413, 6.936, 11.915], [1.478, 2.952, 14.362], [0.804, 7.596, 12.208], [10.146, 0.531, 9.723], [6.708, 4.274, 10.131], [4.447, 2.524, 7.928], [1.002, 2.716, 5.164], [2.828, 3.178, 12.316], [7.111, 1.638, 10.239], [8.086, 0.843, 7.887], [1.494, 7.828, 9.662], [3.244, 1.565, 8.457], [6.092, 9.52, 7.733], [0.515, 4.38, 12.332], [9.304, 9.105, 7.936], [6.905, 5.936, 5.93], [1.547, 9.244, 5.768], [5.449, 5.414, 8.18], [9.769, 4.477, 8.397], [0.288, 3.91, 7.296], [2.596, 6.413, 5.891], [6.798, 0.106, 12.353], [10.462, 9.365, 5.489], [9.611, 10.28, 12.228], [6.982, 0.121, 6.903], [5.513, 7.686, 12.822], [10.4, 0.636, 14.74], [2.14, 1.703, 5.779], [8.777, 3.43, 11.368], [5.639, 9.407, 16.759], [4.805, 9.402, 8.704], [7.857, 9.764, 5.835], [8.763, 3.241, 8.816], [3.347, 8.115, 11.527], [8.753, 5.523, 7.706], [1.642, 5.239, 5.293], [3.741, 2.791, 11.005], [5.622, 3.816, 6.028], [9.032, 7.354, 5.872], [8.516, 5.862, 6.142], [0.243, 0.399, 11.239], [4.952, 2.414, 6.377], [1.273, 3.019, 12.757], [9.152, 8.893, 6.3], [4.192, 6.049, 5.871], [2.104, 0.169, 5.227], [2.278, 7.878, 5.186], [9.487, 4.816, 5.282], [2.809, 1.952, 9.951], [1.543, 9.944, 11.243], [5.515, 5.344, 6.544], [2.284, 7.912, 8.268], [7.932, 9.734, 10.055], [2.138, 6.531, 7.446], [2.01, 1.713, 7.415], [8.904, 10.337, 8.91], [1.798, 8.336, 11.175], [9.796, 4.698, 11.325], [7.79, 3.088, 10.102], [3.814, 0.082, 8.295], [1.738, 9.137, 7.371], [10.36, 4.996, 9.819], [0.632, 1.801, 11.935], [8.502, 9.866, 15.721], [4.874, 1.893, 11.652], [6.735, 0.109, 10.727], [0.465, 4.179, 5.706], [3.65, 2.209, 5.429], [6.576, 7.984, 16.804], [8.118, 9.577, 22.408], [2.87, 2.566, 22.425], [8.108, 7.808, 18.353], [2.871, 9.571, 22.413], [5.314, 6.063, 22.474], [10.521, 9.777, 16.453], [6.743, 2.566, 20.934], [10.558, 2.57, 22.471], [8.118, 2.574, 22.401], [1.498, 9.572, 20.941], [10.56, 6.073, 22.465], [6.414, 0.336, 16.958], [9.18, 2.986, 14.803], [6.966, 9.446, 18.891], [1.876, 2.707, 18.729], [8.699, 4.684, 15.649], [0.6, 6.084, 16.824], [2.87, 6.073, 22.424], [5.314, 2.561, 22.469], [1.5, 2.572, 20.95], [2.938, 4.469, 18.339], [9.154, 6.53, 17.122], [10.883, 4.321, 20.656], [5.818, 2.399, 16.798], [2.906, 7.819, 20.461], [1.808, 9.597, 18.878], [5.176, 6.16, 15.367], [6.958, 2.28, 18.597], [8.155, 7.82, 20.456], [6.364, 7.604, 14.523], [10.881, 7.822, 20.65], [1.409, 7.979, 16.828], [2.91, 4.324, 20.468], [9.413, 7.821, 22.038], [4.162, 0.814, 22.046], [8.034, 0.626, 18.338], [4.779, 2.624, 15.0], [8.156, 4.329, 20.452], [2.636, 0.897, 18.299], [5.313, 9.564, 22.472], [10.44, 8.52, 14.7], [10.559, 9.571, 22.464], [9.409, 0.821, 22.035], [8.153, 0.822, 20.45], [3.732, 5.768, 12.737], [6.912, 6.206, 18.812], [10.882, 0.824, 20.651], [5.627, 0.814, 20.65], [4.073, 6.321, 18.247], [10.507, 5.837, 14.833], [5.632, 4.317, 20.659], [4.162, 7.813, 22.047], [4.237, 1.53, 17.571], [5.747, 5.736, 17.274], [9.41, 4.321, 22.038], [10.731, 2.374, 15.958], [6.744, 9.567, 20.939], [1.565, 6.077, 18.738], [9.476, 9.295, 18.114], [1.538, 0.704, 16.633], [2.906, 0.826, 20.462], [5.63, 7.815, 20.656], [7.012, 1.309, 14.656], [8.12, 6.072, 22.418], [10.232, 4.13, 16.893], [1.501, 6.072, 20.947], [6.749, 6.067, 20.944], [4.165, 4.314, 22.052], [2.818, 7.936, 18.316], [9.583, 1.258, 17.229], [7.925, 6.219, 14.51], [5.334, 9.356, 15.128], [4.132, 4.129, 10.201], [8.51, 10.778, 13.946], [2.259, 4.859, 16.481], [4.724, 4.008, 17.579], [4.253, 9.18, 17.589], [9.67, 7.24, 13.48], [3.553, 4.494, 14.527], [8.026, 8.564, 13.593], [9.055, 6.016, 11.938], [5.378, 9.855, 10.188], [4.961, 0.836, 13.621], [6.978, 4.215, 16.488], [5.195, 6.444, 10.57]]}, "notes_on_the_results": {"known_limit": "Where our DFT code holds a lanthanide's 4f shell in the core, it uses pslibrary's PAW files with an added f projector. That projector was set by agreement with VASP, so a repeat in VASP isn't wholly independent. "}, "run_times": ["melt and quench of 2 cells with the learned potential PET-MAD, 64 runs (157 atoms): 1,991 to 5,179 s each on 4 vCPUs (AMD EPYC, Intel Xeon).", "r²SCAN relaxation in our DFT code, 126 runs (157 atoms): 367 to 2,082 s each on 16 vCPUs (AMD EPYC, Intel Xeon).", "HSE06 single point in our DFT code, 4 runs (157 atoms): 545 to 947 s each on 16 vCPUs (AMD EPYC)."]}